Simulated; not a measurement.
{"formula": "KTiO(AsO4)", "space_group": "Pna2_1", "property": "relaxed structure and ground state", "method": {"name": "PBE0", "program": "dft", "in_general": "The crystal is relaxed with density functional theory in a plane-wave PAW code, using PBE0, a hybrid functional with a quarter of exact exchange, with spin. DFT starts from a learned potential's guess (PET-MAD or PET-OMat) where that lies near the starting structure, and from the starting structure too where the guess goes far. A few collinear magnetic orders are tried wherever a moment survives, and the relaxation keeps the starting symmetry unless such an order lowers it. All this is at 0 K, for perfectly ordered crystals, without zero-point energy, spin–orbit coupling, a Hubbard U or long-range dispersion forces. Here r²SCAN relaxes each crystal first and searches its magnetic orders. PBE0 then relaxes it again on a coarser k-mesh, and its energy is corrected to the usual mesh by the change that r²SCAN shows between the two. In HSE06, where we tested it, that leaves an error of about 2 meV per atom in an insulator, and up to 20 in a metal. Where both functionals give a crystal no moments and a gap of over 0.15 eV, and r²SCAN shows that the coarser mesh displaces its structure, that is corrected in the same way."}, "structure": {"cell": {"a": 13.161, "b": 6.591, "c": 10.782}, "sites": [["K", "4a", 0.1079, 0.2022, 0], ["K", "4a", 0.1253, 0.7798, 0.2565], ["Ti", "4a", 0.1278, 0.5068, 0.5635], ["Ti", "4a", 0.2461, 0.769, 0.8152], ["As", "4a", 0.0019, 0.3326, 0.3063], ["As", "4a", 0.1811, 0.0087, 0.5553], ["O", "4a", 0.0079, 0.5359, 0.6725], ["O", "4a", 0.0139, 0.4999, 0.4206], ["O", "4a", 0.0991, 0.8217, 0.8286], ["O", "4a", 0.106, 0.1856, 0.2873], ["O", "4a", 0.1072, 0.2093, 0.5847], ["O", "4a", 0.1088, 0.8073, 0.5201], ["O", "4a", 0.2174, 0.5612, 0.6772], ["O", "4a", 0.2201, 0.4544, 0.4278], ["O", "4a", 0.24, 0.5423, 0.933], ["O", "4a", 0.2419, 0.4668, 0.1772]], "relaxed_in": "PBE0", "starting_structure": "a measured one from the Crystallography Open Database", "before_relaxation": {"space_group": "Pna2_1", "cell": {"a": 13.13, "b": 6.581, "c": 10.781}, "sites": [["K", "4a", 0.1075, 0.1977, 0], ["K", "4a", 0.1227, 0.7802, 0.2568], ["Ti", "4a", 0.1256, 0.5058, 0.5689], ["Ti", "4a", 0.2472, 0.7678, 0.819], ["As", "4a", 0.0019, 0.3304, 0.3113], ["As", "4a", 0.1814, 0.0065, 0.5592], ["O", "4a", 0.0066, 0.5341, 0.6784], ["O", "4a", 0.0129, 0.4948, 0.4274], ["O", "4a", 0.0988, 0.8262, 0.8311], ["O", "4a", 0.1061, 0.1822, 0.2926], ["O", "4a", 0.1057, 0.2065, 0.5872], ["O", "4a", 0.1081, 0.8057, 0.5229], ["O", "4a", 0.2177, 0.5555, 0.6813], ["O", "4a", 0.2206, 0.4569, 0.4313], ["O", "4a", 0.238, 0.5414, 0.9376], ["O", "4a", 0.2404, 0.4648, 0.18]]}}, "values": {"volume_Å3_per_atom": 14.61, "density_g_per_cm3": 3.44, "band_gap_eV": 5.8, "least_direct_gap_eV": 5.8, "magnetic_order": "none"}, "measured": ["Measured at an unlisted temperature: a = 13.130 Å, b = 6.581 Å and c = 10.781 Å (Mayo et al., Acta Crystallographica B, 1994; COD 2101228). The relaxed volume is 0.4% larger. In the measured cell, the relaxed fractional coordinates put every atom within 0.05 Å of its measured place."], "notes_on_the_results": {"notes": ["Relaxed KTiO(AsO₄): space group Pna2_1, 64 atoms in the primitive cell, 14.61 Å³ per atom, 3.44 g/cm³", "Neighbours: K1 has 9 O at 2.68 to 3.13 Å. K2 has 9 O (8 at 2.71 to 3.12 and 1 at 3.58 Å) [3 more O at 3.94 to 4.03 Å]. Ti1 and Ti2 have 6 O at 1.74 to 2.15 Å [TiO₆ octahedron, uneven bonds, angles 77 to 102°]. As1 and As2 have 4 O at 1.66 to 1.69 Å [AsO₄ tetrahedron, angles 105 to 114°]. O1, O2, O6 and O9 have 1 As at 1.66 to 1.69 Å, 1 Ti at 1.96 to 2.15 Å (As–O–Ti 125 to 130°) and 2 K at 2.68 to 3.12 Å. O3 has 1 As at 1.69 Å, 1 Ti at 1.97 Å (As–O–Ti 131°) and 1 K at 3.12 Å. O4 and O10 have 1 As at 1.68 to 1.69 Å, 1 Ti at 1.98 to 2.04 Å (As–O–Ti 127 to 130°) and 2 K (1 at 2.71 and 1 at 3.10 to 3.13 Å). O5 has 1 As at 1.67 Å, 1 Ti at 1.99 Å (As–O–Ti 133°) and 1 K at 3.58 Å. O7 has 2 Ti at 1.74 and 2.06 Å (141° apart) and 2 K at 2.91 and 3.13 Å. O8 has 2 Ti at 1.78 and 1.93 Å (143° apart) and 2 K at 2.90 and 3.09 Å. The shortest K–As distance is 3.41 Å, Ti–Ti 3.52 Å, K–Ti 3.70 Å and K–K 3.93 Å.", "Formation energy: −2.254 eV per atom, from bcc K (space group Im-3m), ω-Ti (space group P6/mmm; PBE0 puts this form 12 meV per atom lower than hcp Ti), grey As (space group R-3m) and O₂ molecules.", "Magnetism: no moments.", "r²SCAN had relaxed the crystal to 14.58 Å³ per atom.", "Band gap (PBE0): 5.80 eV, direct, at Γ. On this structure r²SCAN's gap is 3.76 eV, and direct."]}, "run_times": {"this_calculation": ["The learned potential PET-MAD, first guess at the structure, which DFT may not use (64 atoms): 21 s on 4 vCPUs (AMD EPYC).", "r²SCAN single point, 3 runs (64 atoms): from 25 s (12 k-points, spin-polarised) to 97 s (54 k-points) on 16 vCPUs, summing to 2.6 min.", "r²SCAN single point (64 atoms, 4 k-points): 24 s on 4 vCPUs (AMD EPYC).", "r²SCAN relaxation (64 atoms, 12 k-points, 7 steps): 35 s on 16 vCPUs (AMD EPYC).", "PBE0 relaxation (64 atoms, 4 k-points, 6 steps): 1.9 min on 32 vCPUs (AMD EPYC).", "r²SCAN single point with band energies, 2 runs (64 atoms, 12 k-points): 63 s (bands at 39 k-points) and 67 s (bands at 15 k-points) on 16 vCPUs.", "PBE0 single point with band energies (64 atoms, 8 k-points, bands at 3 k-points): 1.8 min on 32 vCPUs (AMD EPYC).", "Together these used 3.5 vCPU-hours."]}}